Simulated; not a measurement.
{"formula": "V6CoRu5", "space_group": "Immm", "property": "relaxed structure and formation energy", "method": {"name": "r²SCAN", "program": "dft", "known_error": "On magnetic metals in our tests, it missed measured formation enthalpies by 0.08 eV per atom and volumes by 2% on average. Its competing phases and elements may have used any of our builds. Put on one zero, their energies agreed within 0.13 meV per atom in nine of ten, but about one magnetic run in fifty ended in another state."}, "notes": ["A learned potential took the relaxation's first steps, and DFT finished it. No distortion of lower symmetry was looked for, except any that an order of spins or orbitals brings, so the crystal may be unstable against one.", "The hull is built from a list of measured and predicted phases of these elements, in the same method. Most of those were relaxed by a learned potential and then loosely by DFT, which in a few left the potential's cell as it was.", "In our tests the cohesive energies of 22 transition metals missed by 0.4 eV per atom on average, and a compound carries its elements' errors in proportion.", "The states at the Fermi level are averaged over about 0.1 eV.", "A label such as V1 counts that element's sites, in the structure's order.", "The formation energy is relative to bcc V, ferromagnetic fcc Co (lower in r²SCAN than its usual form) and hcp Ru.", "Our list of phases has no other structure of this formula, so none was compared.", "r²SCAN puts the magnetic metals Cr, Fe and Co too low in energy beside many of their compounds, so one that has been made can seem unstable, most of all where that element is among its competing phases. In our tests, the formation energies of CoSb, Co₂P, Zr₂Co, HfCo₂, FeGe, FeSi and Cr₃Si lay about 0.1 to 0.2 eV per atom above measured ones, but those of Pt's alloys with Cr or Fe (CrPt₃, FePt, FePt₃ and Fe₃Pt) lay about as far below.", "r²SCAN can give a metal moments that are too large, or that the real one lacks, and can choose the wrong order."], "values": {"formation_energy_eV_per_atom": -0.287, "energy_above_hull_meV_per_atom": 27, "cohesive_energy_eV_per_atom": 5.64, "band_gap_eV": 0.0, "states_at_fermi_level_per_eV_per_atom": 0.93, "unenhanced_sommerfeld_coefficient_mJ_per_K2_per_mol_of_atoms": 2.18, "density_g_per_cm3": 9.1, "volume_Å3_per_atom": 13.22, "magnetic_order": "ferromagnetic", "kind_of_order_is_decided_in_this_method": true, "net_moment_μB_per_formula_unit": 5.91, "dimensions_of_bonding": 3, "is_polar": false, "nearest_neighbours_Å": {"V–Co": 2.54, "V–Ru": 2.56}, "neighbours": {"V1": "2 Co at 2.56 Å, 6 Ru (2 at 2.57, 2 at 2.60 and 2 at 2.61 Å) and 6 V (1 at 2.92, 4 at 2.95 and 1 at 3.04 Å)", "V2": "1 Co at 2.54 Å, 7 Ru at 2.56 to 2.62 Å and 6 V (3 at 2.95, 1 at 3.01 and 2 at 3.04 Å)", "Co": "8 V (4 at 2.54 and 4 at 2.56 Å) and 6 Ru at 2.98 Å", "Ru1": "8 V (4 at 2.56 and 4 at 2.60 Å), 2 Co at 2.98 Å and 4 Ru at 2.99 Å", "Ru2": "8 V (6 at 2.57 and 2 at 2.62 Å), 4 Ru (2 at 2.96 and 2 at 2.98 Å) and 2 Co at 2.98 Å", "Ru3": "8 V (6 at 2.59 and 2 at 2.61 Å) and 6 Ru (2 at 2.96, 2 at 2.98 and 2 at 2.99 Å)"}, "lowest_mixture_of_other_formulas": [{"formula": "V5Ru3", "space_group": "Cmmm", "share_of_atoms": 0.625, "formation_energy_eV_per_atom": -0.367, "structure_is_from": "Alexandria"}, {"formula": "V3Ru5", "space_group": "Pbam", "share_of_atoms": 0.292, "formation_energy_eV_per_atom": -0.29, "structure_is_by_analogy": true}, {"formula": "Co", "share_of_atoms": 0.083}], "energy_above_that_mixture_meV_per_atom": 27}, "structure": {"cell": {"a": 4.209, "b": 5.963, "c": 12.644}, "sites": [["V", "4g", 0, 0.2448, 0], ["V", "8l", 0, 0.2523, 0.3365], ["Co", "2b", 0, 0.5, 0.5], ["Ru", "2c", 0.5, 0.5, 0], ["Ru", "4i", 0, 0, 0.1671], ["Ru", "4j", 0.5, 0, 0.332]], "relaxed_in": "r²SCAN", "before_relaxation": {"source": "a calculated one from the Alexandria database", "space_group": "Immm", "cell": {"a": 4.236, "b": 5.959, "c": 12.788}, "sites": [["V", "4g", 0, 0.2401, 0], ["V", "8l", 0, 0.2548, 0.3381], ["Co", "2b", 0, 0.5, 0.5], ["Ru", "2c", 0.5, 0.5, 0], ["Ru", "4i", 0, 0, 0.171], ["Ru", "4j", 0.5, 0, 0.3326]]}}, "run_times": {"relaxation_and_ground_state": ["The learned potential PET-OMat, first guess at the structure, which DFT may not use (12 atoms): 8 s on 4 vCPUs (AMD EPYC).", "r²SCAN single point, 2 runs (12 atoms): 24 s (64 k-points, spin-polarised) and 32 s (320 k-points, light settings) on 4 vCPUs (Intel Xeon).", "r²SCAN single point, 22 runs (spin-polarised): from 8 s (12 atoms, 480 k-points, light settings) to 98 s (48 atoms, 80 k-points, light settings) on 16 vCPUs, summing to 14 min.", "r²SCAN relaxation, 7 runs (spin-polarised): from 15 s (12 atoms, 243 k-points, 7 steps) to 3.5 min (48 atoms, 70 k-points, 7 steps) on 16 vCPUs, summing to 11 min.", "r²SCAN single point, 3 runs (24 atoms, 216 k-points, spin-polarised, light settings): 9.1 to 16 min each on 16 vCPUs, summing to 37 min.", "r²SCAN single point with band energies (12 atoms, 560 k-points, bands at 233 k-points, spin-polarised): 24 s on 16 vCPUs (AMD EPYC).", "Together these used 17 vCPU-hours."]}}